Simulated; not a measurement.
{"formula": "Ag2GaBSe4", "space_group": "I-4", "property": "doping limits", "method": {"name": "r²SCAN supercells of the charged native defects, at one k-point, corrected for their size, and set against HSE06's band edges", "program": "VASP 6.6.1, with our DFT code for the band edges and the permittivity, and pydefect 0.10.1 for the correction", "known_error": "Where two crystals' limits differed by 0.75 eV or more, the one with the lower value had reached the higher measured carrier density in 26 of 26 p-type pairs, mostly against three oxides, and 36 of 47 n-type ones, and in wide gaps the limits can be too hopeful by 0.7 eV or more."}, "notes": ["The limits are from vacancies of Ag, Ga, B and Se; the vacancy of a whole BSe₄ ion; interstitial Ag, Ga, B and Se; the antisites Se on Ag, Se on Ga, Se on B, Ag on Se, Ga on Se, Ga on Ag, B on Se, Ag on Ga and Ga on B. Net charges are in brackets, with any spin. With its electrons paired, each is taken at its usual charges, or, if it has none, at growing charges of both signs, up to one that is too great for it, and beyond 4 only as far as its ions' full charges lead. Unpaired electrons are tried where one of those states has a level for them. A listed state needn't be the defect's stable one anywhere in the gap, and at a high charge may include carriers that the host traps beside it. No molecular ion was calculated as an interstitial. The supercell has 48 atoms, and its images lie 10.6 Å apart. There, at one mean-value k-point, away from Γ, VASP relaxed 76 defect structures with PBEsol, and then, with r²SCAN, each defect's best at each charge that it held. A relaxation stops, often at its first step in the second functional, once it is predicted to gain under 4 meV more in the first or 8 meV in the second, and that gain is counted. One that runs out of steps may have up to 50 meV left. The size correction (after Kumagai and Oba) uses a static permittivity of 10.1 to 11.0 by axis.", "A limit is the Fermi level at which the first of these native defects costs nothing, and says nothing of whether a dopant dissolves or is shallow.", "The remaining notes are on the crystal's structure and ground state.", "r²SCAN puts Cu's and Ag's filled d levels too high, so such a compound's gap is typically 0.6 to 1.1 eV too narrow, and can close."], "structure": {"cell": {"a": 5.883, "c": 10.154}, "sites": [["Ag", "2a", 0, 0, 0], ["Ag", "2c", 0, 0.5, 0.25], ["Ga", "2b", 0, 0, 0.5], ["B", "2d", 0, 0.5, 0.75], ["Se", "8g", 0.1935, 0.2786, 0.6366]], "relaxed_in": "r²SCAN", "starting_structure": "a calculated one from the Alexandria database"}, "values": {"host_band_gap_eV": 1.93, "p_type_limit_above_valence_band_eV": -0.24, "n_type_limit_below_conduction_band_eV": 1.12, "growth_for_these_limits": "the only one that competing phases leave"}, "ground_state": {"method": "r²SCAN", "program": "our DFT code", "energy_above_hull_meV_per_atom": 29, "magnetic_order": "none"}, "notes_on_the_results": {"notes": ["Aligned by the mean electrostatic potential, HSE06's valence-band top lies 0.39 eV below r²SCAN's, and its conduction-band bottom 0.23 eV above r²SCAN's, whose gap is 1.31 eV with the supercell's settings. The chemical potentials are bounded by the crystal's competing phases, calculated in our DFT code with r²SCAN at 0 K. Any lower form of its own formula is ignored. These energies put the crystal 29 meV per atom above its competing phases of other formulas, which is within the functional's error, so it is taken as level with them, which narrows the chemical potentials' range or fixes them.", "p-type limit: −0.24 eV, counted from the valence-band top into the gap, and so inside the band. Only with the Fermi level there would Ga on Ag (2+) cost nothing. By HSE06's edges that is too near the edge to tell whether p-type doping is hindered. This is with chemical potentials, counted from the elements at 0 K, of −0.16 eV for Ag, −1.79 eV for Ga, −0.37 eV for B and −0.11 eV for Se, in equilibrium with solid BSe from our own calculations, solid BSe₂ from the Materials Project, solid Ag₉GaSe₆ from the Materials Project and solid AgGaSe₂ from the Materials Project. The limit depends on how stable solid BSe really is, for which only a predicted structure was used.", "In that growth, with the Fermi level at the valence-band top, the formation energies, in the order in which the donors would pin it, are 0.48 eV for Ga on Ag (2+), 1.00 eV for the Se vacancy (2+), 0.52 eV for interstitial Ag (+), 2.20 eV for interstitial B (3+), 2.29 eV for interstitial Ga (3+), 0.79 eV for Se on Ag (+), 2.99 eV for Ga on Se (3+), 2.09 eV for interstitial Ga (2+, spin 1/2), 1.18 eV for Se on Ga (+), 2.94 eV for interstitial B (2+, spin 1/2), 1.48 eV for Se on B (+), 1.52 eV for Ag on Se (+), 1.52 eV for Ga on Ag (+, spin 1/2), 3.39 eV for Ga on Se (2+, spin 1/2), 2.17 eV for the Se vacancy (+, spin 1/2), 2.35 eV for interstitial Ga (+), 3.02 eV for Ga on Se (+) and 4.01 eV for B on Se (+). Where a defect costs more at a greater charge, by these energies it never takes that charge with the Fermi level in the gap. For the BSe₄ vacancy (5+) there is only a rough estimate from PBEsol, by which it would pin the Fermi level later. Ga on Ag (2+) has 4 Se at 2.48 Å, where Ag had 4 Se at 2.62 Å.", "n-type limit: 1.12 eV, counted from the conduction-band bottom into the gap. With the Fermi level there, the Ag vacancy (−) costs nothing. This is in the same growth. The limit depends on how stable solid BSe really is, for which only a predicted structure was used.", "In that growth, with the Fermi level at the conduction-band bottom, the formation energies, in the order in which the acceptors would pin it, are −1.12 eV for the Ag vacancy (−), −1.26 eV for Ag on Ga (2−), −1.59 eV for the Ga vacancy (3−), −1.40 eV for the B vacancy (3−), −0.81 eV for the B vacancy (2−, spin 1/2), −0.56 eV for the Ga vacancy (2−, spin 1/2), −0.11 eV for Ag on Ga (−, spin 1/2), 2.30 eV for Ag on Se (3−), 1.59 eV for the Se vacancy (2−), 3.02 eV for B on Se (3−), 2.16 eV for Ag on Se (2−, spin 1/2), 2.39 eV for B on Se (2−, spin 1/2), 4.25 eV for Ga on Se (3−), 1.56 eV for the Se vacancy (−, spin 1/2), 3.68 eV for Ga on Se (2−, spin 1/2), 2.30 eV for Ag on Se (−), 2.46 eV for B on Se (−) and 3.28 eV for Ga on Se (−). Where a defect costs more at a greater charge, by these energies it never takes that charge with the Fermi level in the gap. For interstitial Se (2−) and Ga on B (2−) there is only a rough estimate from PBEsol, by which each would pin the Fermi level later. Around the Ag vacancy (−), its 4 nearest Se (at first 2.70 Å away) move about 0.15 Å inwards.", "Se on Ag (3+), Se on Ag (2+), Se on Ga (3+), Se on Ga (2+), Se on B (3+), Se on B (2+), Ag on Se (3+), Ag on Se (2+), Ga on Se (5+), Ga on Se (4+), B on Se (3+) and B on Se (2+) are left out, since each doesn't hold that charge here, and takes electrons from the valence band or from distant atoms. Whether a defect holds a charge was tested only in PBEsol or r²SCAN, so a state that is left out might be held with the Fermi level between r²SCAN's band edge and HSE06's. The p-type limit lies beyond r²SCAN's own band edge, so such a state could pin the Fermi level sooner. A hole or an electron in a wide orbital that is made of a band's own states is taken to move with that band's edge from r²SCAN to HSE06. The formation energies above include that change, which is 0.79 eV for B on Se (+), 0.39 eV for the Ga vacancy (2−, spin 1/2) and 0.39 eV for Ag on Ga (−, spin 1/2)."]}, "run_times": {"this_property": ["Our DFT code, r²SCAN single point (8 atoms, 4×4×4 k-mesh): 5 s on 4 vCPUs (AMD EPYC 9R45).", "Our DFT code, HSE06 single point with band energies (8 atoms, 5×5×5 k-mesh, bands at 1 k-point): 82 s on 16 vCPUs (AMD EPYC).", "Our DFT code, r²SCAN single point with band energies (8 atoms, 5×5×5 k-mesh, bands at 4 k-points): 12 s on 4 vCPUs (AMD EPYC).", "Our DFT code, r²SCAN DFPT Γ-point phonons, permittivity and Born charges with their ground state (8 atoms, 128 k-points, 432-point k-mesh for the density and further k-points of its own for the field's response): 77 s on 16 vCPUs (AMD EPYC).", "pydefect, finite-size charge corrections, 112 runs: 2 to 3 s each on 4 vCPUs, summing to 4.9 min.", "Its runs, timed or not, include those on the perfect crystal, and any on an element, but not those behind its hull of competing phases."]}}